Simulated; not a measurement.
{"formula": "KCo2CrCl8", "space_group": "R-3", "property": "magnetic ordering temperature, exchange couplings and magnons", "method": {"name": "r²SCAN+U+rVV10 (U = 2.3 eV on Co and 1 eV on Cr) fit to collinear orders' energies, with a classical Monte Carlo", "program": "The DFT code and UppASD 6.0.2", "known_error": "On oxides and fluorides with a U it was mostly too low, and came within a quarter of the measured ordering temperature for 7 of 9 in our first test but only 1 of 11 in a second, where it gave 0.1 to 2 times the measured one, and it was far too high for a ferromagnetic iodide."}, "notes": ["These values belong to the calculated collinear order, which may well not be the real one, and another order would have others.", "The couplings are from the energies of collinear orders, with the relaxed crystal held. 14 runs were made, in cells of up to 24 atoms. The k-meshes have 16 to 32 points.", "In a ferrimagnet the Curie–Weiss temperature describes only the susceptibility far above the transition, and says little about the transition itself.", "The Curie–Weiss temperature is much rougher than an ordering temperature, and can have the wrong sign where couplings compete.", "A coupling's neighbours are the number of such pairs that an atom of its first site has, on average.", "With the same couplings, quantum spins S would have mean-field and Curie–Weiss temperatures (S + 1)/S times as large as these classical ones.", "With a U the couplings and magnons may still be too strong. Classical spins order too low, which can hide that in the temperature.", "The remaining notes are on the crystal's structure and ground state.", "In our tests on five chlorides and bromides, the gap in r²SCAN with a U was up to 1.5 eV too narrow.", "r²SCAN+U+rVV10 can choose the wrong magnetic order, or give one to a crystal that really has none."], "caution": "The crystal's structure or ground state is in some doubt; see the notes after the results.", "structure": {"cell": {"a": 6.093, "c": 26.358}, "sites": [["K", "3a", 0, 0, 0], ["Co", "6c", 0, 0, 0.2426], ["Cr", "3b", 0, 0, 0.5], ["Cl", "6c", 0, 0, 0.3261], ["Cl", "18f", 0.0264, 0.327, 0.5519]], "relaxed_in": "r²SCAN+U+rVV10 (U = 2.3 eV on Co and 1 eV on Cr)", "starting_structure": "a calculated one from the Alexandria database"}, "values": {"curie_temperature_K": 48, "mean_field_temperature_K": 84, "curie_weiss_temperature_K": -77, "model_keeps_the_order": true, "magnon_bandwidth_meV": 21, "spin_wave_stiffness_meV_Å2": 80, "exchange_stiffness_pJ_per_m": 0.34, "mean_spins_with_what_they_induce_μB": {"Co": 3.0, "Cr": 3.0}, "chief_couplings": [{"pair": "Co–Cr", "distance_Å": 4.05, "neighbours": 3, "spins": "opposed", "J_meV": -5.03}, {"pair": "Co–Cr", "distance_Å": 6.79, "neighbours": 1, "spins": "opposed", "J_meV": -0.22}, {"pair": "Co–Cr", "distance_Å": 7.31, "neighbours": 3, "spins": "opposed", "J_meV": 0.08}, {"pair": "Co–Co", "distance_Å": 5.33, "neighbours": 3, "spins": "parallel", "J_meV": -0.23}, {"pair": "Co–Co", "distance_Å": 5.94, "neighbours": 3, "spins": "parallel", "J_meV": 0.08}, {"pair": "Co–Co", "distance_Å": 6.09, "neighbours": 6, "spins": "parallel", "J_meV": 0.05}, {"pair": "Cr–Cr", "distance_Å": 6.09, "neighbours": 6, "spins": "parallel", "J_meV": 0.19}]}, "ground_state": {"method": "r²SCAN+U+rVV10", "program": "dft", "energy_above_hull_meV_per_atom": 79, "magnetic_order": "ferrimagnetic", "kind_of_order_is_decided_in_this_method": false}, "notes_on_the_results": {"notes": ["They are fitted to E = −Σ J e·e over pairs of unit vectors, so a positive J favours parallel spins. There are 7 couplings, out to 7.3 Å, which take in those of longer bonds. The fit misses the energies by 0.01 meV per spin, where those energies span 20 meV per spin.", "All of one atom's couplings add up to: Co +14.9, Cr +31.3 meV. In such a sum each counts as positive where it favours this order. In the model, parallel spins lie 20 meV per spin above this order, with the structure held.", "In the model this order is stable against every small turn, so no spiral, canting or other order lies lower.", "The magnons are from linear spin-wave theory without anisotropy. Their stiffness is the geometric mean of three principal values that run from 33 to 120 meV Å².", "The remaining notes are on the crystal's structure and ground state.", "The magnetic order is undecided, since the lowest states are too close to rank with confidence."]}, "run_times": {"this_property": ["r²SCAN+U+rVV10 single point, 3 runs (12 atoms, 32 k-points, spin-polarised): 13 to 20 s each on 4 vCPUs (Intel Xeon), summing to 48 s.", "r²SCAN+U+rVV10 single point, 11 runs (24 atoms, 16 k-points, spin-polarised): 8 to 25 s each on 16 vCPUs, summing to 3.0 min.", "UppASD, classical Heisenberg Monte Carlo temperature scan with the model's ground state and spin waves (3 spins and 29 couplings per cell, supercells of some thousands of spins): 20 s on 16 vCPUs (AMD EPYC).", "Together these used 56 vCPU-minutes."]}}